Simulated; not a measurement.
{"formula": "CsK2AgBr4", "space_group": "Cmcm", "property": "spin–orbit splittings at the band edges", "method": {"name": "r²SCAN with spin–orbit coupling", "program": "dft", "known_error": "In our tests on 11 semiconductors with no atom heavier than tellurium, r²SCAN's split-off energies were typically 5% under the measured ones (in Carrier and Wei, arXiv:cond-mat/0403409), while its gaps are usually too narrow, and its spin splittings have had only one test against measurement (Sakano et al., arXiv:1205.3005)."}, "notes": ["The bands, and so the gap, were made self-consistent with spin–orbit coupling, with no atom moved.", "The crystal has an inversion, which with time reversal keeps every level twofold, so no band's spins are split.", "The remaining notes are on the crystal's structure and ground state.", "r²SCAN+rVV10 puts Cu's and Ag's filled d levels too high, so such a compound's gap is typically 1 to 2 eV too narrow, and can close."], "structure": {"cell": {"a": 4.621, "b": 15.647, "c": 15.827}, "sites": [["Cs", "4c", 0, 0.1139, 0.25], ["K", "8f", 0, 0.3698, 0.0535], ["Ag", "4c", 0, 0.8448, 0.25], ["Br", "4a", 0, 0, 0], ["Br", "4c", 0, 0.436, 0.25], ["Br", "8f", 0, 0.2641, 0.6191]], "relaxed_in": "r²SCAN+rVV10", "starting_structure": "a calculated one from the Alexandria database"}, "values": {"r²SCAN_gap_without_the_coupling_eV": 3.56, "r²SCAN_gap_with_the_coupling_eV": 3.49, "valence_top_at": "Γ", "conduction_bottom_at": "Γ", "valence_spin_splitting_meV": 0, "valence_spin_splitting_coefficient_α_eV_Å": 0, "conduction_spin_splitting_meV": 0, "conduction_spin_splitting_coefficient_α_eV_Å": 0}, "ground_state": {"method": "r²SCAN+rVV10", "program": "dft", "energy_above_hull_meV_per_atom": 18, "magnetic_order": "none"}, "notes_on_the_results": {"notes": ["Without the coupling, neither edge is a threefold level that lies clear of the other bands, so no split-off energy is given."]}, "run_times": {"this_property": ["r²SCAN single point, 2 runs (16 atoms): 14 s (20 k-points) and 25 s (80 k-points) on 4 vCPUs.", "r²SCAN single point with band energies (16 atoms, 20 k-points, bands at 28 k-points): 9 s on 16 vCPUs (AMD EPYC).", "r²SCAN single point with band energies (16 atoms, 20 k-points, bands at 4 k-points): 14 s on 4 vCPUs (AMD EPYC).", "r²SCAN+SOC single point with band energies (16 atoms, 20 k-points, with a search for the band edges over many further k-points): 11 s on 16 vCPUs (AMD EPYC).", "Together these used 8.9 vCPU-minutes."]}}